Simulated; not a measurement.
{"formula": "Sr4FeMoO8", "space_group": "C2/m", "property": "dielectric response", "method": {"name": "r²SCAN+U (U = 2.5 eV on Fe and 2.7 eV on Mo) finite displacements for the vibrations and the Born charges, by forces and Berry phases, and HSE06 perturbation theory for the electronic permittivity, at 0 K, in its magnetic order and averaged over that order's domains", "program": "dft", "known_error": "In our tests of this method on magnetic insulators in which HSE06 gave a value, most of them with a U, the electronic permittivity was typically 5% from the measured one (12 crystals, whose mean errors reached 10%), and the static one typically 7% (15, many measured at room temperature, whose mean errors reached 21%), but no tested crystal had a moment on a 4d or 5d metal."}, "notes": ["Perturbation theory here doesn't take r²SCAN with spin, so the electronic permittivity is HSE06's, on the same structure.", "The indices and the reflectance, at normal incidence, hold well below the gap and above the vibrations, and the polarisability is by Clausius and Mossotti's relation. A single permittivity is a mean over directions, and the single index and the reflectance follow from the mean electronic permittivity. The principal indices are listed lowest first, and the birefringence is their spread.", "Tensors have x along a and y in the plane of a and b, and a Born tensor is that of the atom at its site's listed position, with a row for each direction of the field. An element's sites are numbered in the structure's order.", "The listed frequencies are harmonic, at Γ and transverse, with each degenerate set given once. Stability away from Γ wasn't calculated.", "The remaining notes are on the crystal's structure and ground state.", "The gap in r²SCAN+U may be too narrow, but a U on Mo or W can also open a gap in a crystal that is really a metal.", "r²SCAN+U can choose the wrong magnetic order, or give one to a crystal that really has none.", "With a U, an order of the d orbitals can distort a crystal far more than it really does."], "caution": "Some of these results are doubtful; see the notes after them.", "values": {"static_permittivity": 26.5, "electronic_permittivity": 4.43, "ionic_permittivity": 22.1, "refractive_index": 2.11, "principal_refractive_indices": [2.066, 2.086, 2.165], "birefringence": 0.099, "reflectance_below_the_gap": 0.127, "electronic_polarisability_Å3_per_formula_unit": 24.9, "static_permittivity_tensor": [[31.9, 0, 1.7], [0, 16.5, 0], [1.7, 0, 31.1]], "electronic_permittivity_tensor": [[4.52, 0, -0.17], [0, 4.27, 0], [-0.17, 0, 4.51]], "born_charges_e": [{"site": "Sr1", "mean": 2.46, "tensor": [[2.21, 0, 0.06], [0, 2.71, 0], [-0.05, 0, 2.47]]}, {"site": "Sr2", "mean": 2.51, "tensor": [[2.54, 0, -0.02], [0, 2.73, 0], [0.08, 0, 2.25]]}, {"site": "Fe", "mean": 4.62, "tensor": [[5.03, 0, -0.42], [0, 3.73, 0], [-0.33, 0, 5.09]]}, {"site": "Mo", "mean": 6.53, "tensor": [[7.09, 0, 0.69], [0, 5.46, 0], [0.68, 0, 7.04]]}, {"site": "O1", "mean": -2.57, "tensor": [[-2.24, 0, 0], [0, -3.26, 0], [-0.01, 0, -2.21]]}, {"site": "O2", "mean": -2.43, "tensor": [[-1.73, 0, -0.1], [0, -3.78, 0], [-0.1, 0, -1.77]]}, {"site": "O3", "mean": -2.74, "tensor": [[-3.43, 0, 1.49], [0, -1.46, 0], [1.47, 0, -3.33]]}, {"site": "O4", "mean": -2.8, "tensor": [[-3.4, 0, -1.56], [0, -1.54, 0], [-1.56, 0, -3.47]]}], "infrared_active_frequencies_cm-1": [98, 110, 136, 138, 147, 190, 196, 205, 220, 228, 247, 255, 263, 268, 321, 376, 386, 445, 477, 603, 651], "permittivity_that_each_adds": [0.63, 1.86, 4.44, 0.0, 2.07, 1.18, 1.1, 1.7, 0.2, 0.1, 2.62, 1.46, 0.35, 0.88, 2.1, 0.0, 0.0, 0.0, 0.43, 0.47, 0.46], "other_optical_frequencies_cm-1": [53, 73, 91, 107, 113, 138, 165, 197, 203, 237, 243, 351, 366, 407, 447, 563, 611, 840], "highest_polar_longitudinal_frequency_cm-1": 795}, "structure": {"cell": {"a": 5.536, "b": 12.728, "c": 5.537, "beta": 90.97}, "sites": [["Sr", "4g", 0, 0.3519, 0], ["Sr", "4h", 0, 0.1462, 0.5], ["Fe", "2a", 0, 0, 0], ["Mo", "2d", 0, 0.5, 0.5], ["O", "4g", 0, 0.1615, 0], ["O", "4h", 0, 0.3397, 0.5], ["O", "4i", 0.2458, 0, 0.7454], ["O", "4i", 0.2613, 0, 0.2546]], "relaxed_in": "r²SCAN+U (U = 2.5 eV on Fe and 2.7 eV on Mo)", "starting_structure": "a calculated one from the Materials Project"}, "ground_state": {"method": "r²SCAN+U", "program": "dft", "energy_above_hull_meV_per_atom": 0, "magnetic_order": "antiferromagnetic"}, "notes_on_the_results": {"notes": ["Of the 22.1 that the ions add to the mean permittivity, 4.44 comes from the vibration at 136 cm⁻¹ (kinetic energy 51% Sr and 37% O), 2.62 from that at 247 cm⁻¹ (74% O and 19% Fe) and 2.10 from that at 321 cm⁻¹ (63% O, 26% Mo and 10% Fe). The lowest vibration that adds 0.1 or more is at 98 cm⁻¹ (86% Sr), and adds 0.63. The polar vibrations' mean frequency, weighted by what each adds and taken over inverse squares, is 169 cm⁻¹.", "The lowest optical vibration's kinetic energy is 65% O and 35% Sr, and the highest one's 100% O.", "Where the gap without exact exchange is narrow or closed, as it is here, HSE06's electronic permittivity can be far off.", "Whether it has a gap depends on its magnetic state, since it is a metal in at least one other that was tried.", "The structure's symmetry forbids piezoelectricity.", "For comparison, the crystal was relaxed again and calculated wholly in PBEsol, with a U of 3.5 eV on Fe and 4.38 eV on Mo. Its volume there is 1.5% smaller, and its space group is P-1. Its gap on the k-mesh is then 0.73 eV. That gives a mean electronic permittivity of 5.32 and a static one of 31.4, with the lowest vibration at 22 cm⁻¹. That relaxation, and any run in PBEsol with phonons or Berry phases, count in this record's times, but not in its values.", "The remaining notes are on the crystal's structure and ground state.", "The crystal's relaxation began in space group Cmmm with 14 atoms in the primitive cell, and didn't keep that symmetry."]}, "run_times": {"this_property": ["r²SCAN+U finite-difference Γ-point phonons with their ground state (28 atoms, 72 k-points, spin-polarised): 43 min on 16 vCPUs (Intel Xeon).", "r²SCAN+U single point with Berry-phase polarisation, 43 runs (28 atoms, 150 k-points, spin-polarised): 65 s to 5.9 min each on 16 vCPUs, summing to 2.1 h.", "HSE06 single point (28 atoms, 24 k-points, spin-polarised): 24 min on 16 vCPUs (Intel Xeon).", "HSE06 DFPT permittivity and Born charges with their ground state (28 atoms, 24 k-points, further k-points of its own for the field's response, spin-polarised): 24 min on 32 vCPUs (Intel Xeon).", "PBEsol+U single point, 4 runs (28 atoms, spin-polarised): from 7 s (24 k-points) to 39 s (120 k-points) on 16 vCPUs, summing to 97 s.", "PBEsol+U search for the lowest filling of the orbitals (28 atoms, 12 k-points, spin-polarised, light settings): 3.2 min on 4 vCPUs (Intel Xeon).", "PBEsol+U relaxation (28 atoms, 60 k-points, spin-polarised, 8 steps): 24 s on 16 vCPUs (AMD EPYC).", "PBEsol+U single point with band energies, 2 runs (28 atoms, 120 k-points, spin-polarised): 46 s (bands at 195 k-points) and 52 s (bands at 53 k-points) on 16 vCPUs.", "PBEsol+U DFPT Γ-point phonons, permittivity and Born charges with their ground state (28 atoms, 120 k-points, further k-points of its own for the field's response, spin-polarised): 11 min on 16 vCPUs (AMD EPYC).", "Together these used 68 vCPU-hours."]}}